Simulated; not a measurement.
{"subject": "Diffusion of Re along the Σ7 (321)[-111] symmetric tilt boundary of Mo (bcc)", "series": ["Solutes and the host's own atoms diffusing along the Σ7 (321)[-111] symmetric tilt boundary of Mo (bcc), in which the moving element changes", "Diffusion of Re along grain boundaries of Mo (bcc), in which the boundary changes", "Diffusion of Re along the Σ7 (321)[-111] symmetric tilt boundary of metals, in which the host changes"], "method": "Plane-wave PAW r²SCAN, at a cutoff of 450 eV, with no spin–orbit coupling, zero-point energy, tunnelling or entropy. The periodic cell has 150 sites and one defect, 9.3 Å from its images. Its size is fixed, as are the atoms at its second boundary, 12.9 Å away. The perfect crystal's cell has 128 sites, and meshes that are about as dense. A learned potential proposed the defect's forms and the hops between them, some of several atoms at once, within about 4.5 Å of the boundary. An optimiser of ours then relaxed on r²SCAN's forces the forms that might be lowest, and the forms and saddles of the lowest routes, aiming at 0.03 eV/Å, on 4 k-points and with a Gaussian smearing of 0.25 eV. Those runs had no spin. It passed by those of the host's hops that the potential, corrected by the case's DFT results, put about 0.3 eV or more under their route's top. For some lesser hop it found only a path that stays under the route's top, and no saddle. Hops in which atoms pass from site to site in a ring round the cell were left out. Each relaxed hop was traced from end to end, in steps that move no atom by more than about 1 Å, so a short one may have no points but its ends and its top. No frequencies were calculated. Each energy is a single point on 26 k-points, with a search for lower electronic states, extrapolated from a smearing of 0.15 eV. There the program solves a few k-points and interpolates to the rest, and the search's trials take a coarser mesh. The other methods are such single points on r²SCAN's deciding structures, on 26 k-points, scaled to their own volume of Mo: PBEsol (330 eV, lengths × 0.9932) and RPBE (330 eV, lengths × 1.008). Lengths, charges and moments are r²SCAN's. A route is a chain of hops that carries Re on without end, at least partly along the named direction, and its migration barrier is its highest point over that defect's lowest form. A guest and its vacancy or extra atom travel together, within about half the cell's width, so routes on which they part are left out. Each activation energy counts from the lowest state in its own cell, so where the boundary binds the mover it can have a higher one than the crystal and still carry more. An activation energy adds the cost of forming that defect from the lowest state of Re in the same cell, with the host's atoms taken from or given to the perfect crystal.", "known_errors": "In random cases without a gap, a second search, twice as hard and on another potential, changed the easiest direction's value by 0.03 eV on average (2% of the mean value), and by over 0.1 eV in 4 of 32, and the other direction's by 0.02 eV on average (1% of the mean value), and by over 0.1 eV in 3 of 32. In tests, mostly of metals' grain boundaries, a new search in a cell of about twice the area changed the easiest direction's value by 0.15 eV on average (8% of the mean value), and by over 0.1 eV in 7 of 12, and the other direction's by 0.13 eV on average (6% of the mean value), and by over 0.1 eV in 3 of 11. One ordered boundary or interface at 0 K isn't a real one, which is more disordered and has many routes.", "lab_check": "This sort missed its lab check, of activation energies in metals. Differences between guests in one metal were off by 0.41 eV, or 148% of their measured size. Differences between metals' self-diffusion were off by 0.50 eV, or 54% of their measured size. Most guests' measurements are of the triple product, which includes segregation, and were compared with the route's top over the guest in the perfect crystal. The median of three of our higher-energy boundaries stood for a polycrystal. Each was taken in its easiest direction, though a real polycrystal needs the harder ones too.", "clean_boundary": {"method": "r²SCAN", "crystal": "bcc", "sigma": 7, "disorientation_deg": 38.21, "energy_J_m2": 1.988, "excess_volume_A": 0.24, "work_of_separation_J_m2": 4.53, "roomiest_hole_radius_A": 2.08, "roomiest_hole_radius_in_the_bulk_A": 1.76, "repeat_in_coincidence_cells": 1, "found_by": "A search of 2,444 trials on interatomic potentials, ranked by the learned PET-MAD, varied the grains' slide, the boundary's number of atoms and its repeat, at the crystal's composition. r²SCAN relaxed the lowest candidates, and this is the lowest of those that ended soundly, or the simplest that ties with it."}, "in_the_perfect_crystal": [{"defect": "Re on a site", "searched": {"PET-MAD": {"starts": 5, "forms": 1}, "r²SCAN": {"forms": 1}}, "forms": [{"form": "A", "Re": {"neighbours_A": {"Mo": [2.72, 2.72, 2.72, 2.72, 2.72, 2.73, 2.73, 2.73, 3.14, 3.14, 3.14, 3.14, 3.14, 3.14]}, "next_atom_beyond_those_A": 4.45, "Voronoi_volume_A3": 15.6, "from_the_nearest_Mo_site_A": 0.0, "Bader_charge_e": -0.83}, "over_the_lowest_form_eV": {"r²SCAN": 0.0}}], "lowest_form_over_the_lowest_state_of_Re_here_eV": {"r²SCAN": 0.0, "PBEsol": 0.0, "RPBE": 0.0}}, {"defect": "Re in place of Mo, with one Mo vacancy", "searched": {"PET-MAD": {"starts": 25, "forms": 7, "paths": 17}, "r²SCAN": {"forms": 2, "paths": 1}}, "forms": [{"form": "A", "Re": {"neighbours_A": {"Mo": [2.69, 2.69, 2.69, 2.69, 2.75, 2.75, 2.75, 2.75, 3.14, 3.14, 3.14, 3.14, 3.18]}, "next_atom_beyond_those_A": 4.4, "Voronoi_volume_A3": 15.8, "from_the_nearest_Mo_site_A": 0.04, "Bader_charge_e": -0.88}, "emptiest_Mo_site_before_it_was_emptied": {"neighbours_A": {"Mo": [2.73, 2.73, 2.73, 2.73, 2.73, 2.73, 2.73, 2.73, 3.15, 3.15, 3.15, 3.15, 3.15, 3.15]}, "next_atom_beyond_those_A": 4.46, "Voronoi_volume_A3": 15.6}, "nearest_atom_to_that_site_now_A": 2.7, "Re_to_that_A": 3.11, "over_the_lowest_form_eV": {"r²SCAN": 0.0}}, {"form": "B", "Re": {"neighbours_A": {"Mo": [2.69, 2.7, 2.7, 2.7, 2.72, 2.72, 2.72, 3.13, 3.13, 3.13, 3.14, 3.14, 3.14]}, "next_atom_beyond_those_A": 4.44, "Voronoi_volume_A3": 16.9, "from_the_nearest_Mo_site_A": 0.01, "Bader_charge_e": -0.75}, "emptiest_Mo_site_before_it_was_emptied": {"neighbours_A": {"Mo": [2.73, 2.73, 2.73, 2.73, 2.73, 2.73, 2.73, 2.73, 3.15, 3.15, 3.15, 3.15, 3.15, 3.15]}, "next_atom_beyond_those_A": 4.46, "Voronoi_volume_A3": 15.6}, "nearest_atom_to_that_site_now_A": 2.7, "Re_to_that_A": 2.74, "over_the_lowest_form_eV": {"r²SCAN": 0.05}}], "lowest_form_over_the_lowest_state_of_Re_here_eV": {"r²SCAN": 2.89, "PBEsol": 2.83, "RPBE": 2.6}, "main_hops": [{"hop": 1, "between_forms": ["B", "B"], "atoms_that_move_A": [["Re", 2.75]], "Re_at_the_top": {"neighbours_A": {"Mo": [2.65, 2.65, 2.65, 2.65, 2.65, 2.65]}, "next_atom_beyond_those_A": 3.36, "Voronoi_volume_A3": 19.1, "Bader_charge_e": -0.56}, "top_over_its_two_ends_eV": {"r²SCAN": [1.63, 1.63]}, "top_over_the_lowest_form_eV": {"r²SCAN": 1.68}}], "lowest_route_in_any_direction": {"hops_in_a_repeat": 5, "repeat_A": 2.74, "highest_hop": 1, "migration_barrier_eV": {"r²SCAN": 1.68, "PBEsol": 1.49, "RPBE": 1.44}}}, {"defect": "Re as an interstitial, or on a site beside an interstitial Mo atom", "not_calculated": "The learned potential put this defect's forms, and any routes that it found, over 1 eV above another's."}], "at_the_boundary": [{"defect": "Re on a site", "searched": {"PET-MAD": {"starts": 26, "forms": 10}, "r²SCAN": {"forms": 2}}, "forms": [{"form": "A", "Re": {"height_A": 0.57, "neighbours_A": {"Mo": [2.51, 2.56, 2.61, 2.72, 2.72, 2.72, 2.73, 2.94, 3.01, 3.03, 3.1, 3.11]}, "next_atom_beyond_those_A": 3.96, "Voronoi_volume_A3": 15.2, "from_the_nearest_Mo_site_A": 0.07, "Bader_charge_e": -0.85}, "over_the_lowest_form_eV": {"r²SCAN": 0.0}}], "lowest_form_over_the_lowest_state_of_Re_here_eV": {"r²SCAN": 0.0, "PBEsol": 0.0, "RPBE": 0.0}}, {"defect": "Re in place of Mo, with one Mo vacancy", "searched": {"PET-MAD": {"starts": 292, "forms": 276, "paths": 449}, "r²SCAN": {"forms": 35, "paths": 17, "further_tops_looked_at": 6}}, "forms": [{"form": "A", "Re": {"height_A": 0.56, "neighbours_A": {"Mo": [2.5, 2.56, 2.58, 2.62, 2.69, 2.73, 2.76, 2.9, 3.05, 3.09, 3.12]}, "next_atom_beyond_those_A": 3.92, "Voronoi_volume_A3": 15.5, "from_the_nearest_Mo_site_A": 0.08, "Bader_charge_e": -0.84}, "emptiest_Mo_site_before_it_was_emptied": {"height_A": 0.54, "neighbours_A": {"Mo": [2.5, 2.57, 2.64, 2.73, 2.73, 2.73, 2.77, 2.94, 3.05, 3.05, 3.09, 3.14]}, "next_atom_beyond_those_A": 3.86, "Voronoi_volume_A3": 15.5}, "nearest_atom_to_that_site_now_A": 2.18, "Re_to_that_A": 2.68, "over_the_lowest_form_eV": {"r²SCAN": 0.0}}, {"form": "B", "Re": {"height_A": 0.58, "neighbours_A": {"Mo": [2.45, 2.5, 2.61, 2.71, 2.73, 2.75, 2.91, 2.95, 2.99, 3.01, 3.04]}, "next_atom_beyond_those_A": 3.99, "Voronoi_volume_A3": 15.8, "from_the_nearest_Mo_site_A": 0.13, "Bader_charge_e": -0.82}, "emptiest_Mo_site_before_it_was_emptied": {"height_A": 0.54, "neighbours_A": {"Mo": [2.5, 2.57, 2.64, 2.73, 2.73, 2.73, 2.77, 2.94, 3.05, 3.05, 3.09, 3.14]}, "next_atom_beyond_those_A": 3.86, "Voronoi_volume_A3": 15.5}, "nearest_atom_to_that_site_now_A": 2.24, "Re_to_that_A": 2.69, "over_the_lowest_form_eV": {"r²SCAN": 0.07}}, {"form": "C", "Re": {"height_A": 0.58, "neighbours_A": {"Mo": [2.49, 2.53, 2.61, 2.69, 2.72, 2.77, 2.84, 2.94, 2.98, 3.02, 3.07, 3.07]}, "next_atom_beyond_those_A": 3.98, "Voronoi_volume_A3": 15.1, "from_the_nearest_Mo_site_A": 0.12, "Bader_charge_e": -0.86}, "emptiest_Mo_site_before_it_was_emptied": {"height_A": 0.54, "neighbours_A": {"Mo": [2.5, 2.57, 2.64, 2.73, 2.73, 2.73, 2.77, 2.94, 3.05, 3.05, 3.09, 3.14]}, "next_atom_beyond_those_A": 3.86, "Voronoi_volume_A3": 15.5}, "nearest_atom_to_that_site_now_A": 2.22, "Re_to_that_A": 5.43, "over_the_lowest_form_eV": {"r²SCAN": 0.08}}, {"form": "D", "Re": {"height_A": 1.85, "neighbours_A": {"Mo": [2.45, 2.55, 2.6, 2.62, 2.69, 2.72, 2.91, 2.93, 3.03, 3.05, 3.18]}, "next_atom_beyond_those_A": 3.88, "Voronoi_volume_A3": 15.9, "from_the_nearest_Mo_site_A": 0.13, "Bader_charge_e": -0.78}, "emptiest_Mo_site_before_it_was_emptied": {"height_A": 1.78, "neighbours_A": {"Mo": [2.5, 2.59, 2.65, 2.7, 2.73, 2.73, 2.76, 2.94, 3.05, 3.05, 3.1, 3.24]}, "next_atom_beyond_those_A": 3.7, "Voronoi_volume_A3": 15.7}, "nearest_atom_to_that_site_now_A": 2.22, "Re_to_that_A": 2.74, "over_the_lowest_form_eV": {"r²SCAN": 0.24}}, {"form": "E", "Re": {"height_A": 1.82, "neighbours_A": {"Mo": [2.5, 2.52, 2.66, 2.68, 2.69, 2.69, 2.76, 2.95, 3.0, 3.04, 3.22]}, "next_atom_beyond_those_A": 3.78, "Voronoi_volume_A3": 15.6, "from_the_nearest_Mo_site_A": 0.11, "Bader_charge_e": -0.85}, "emptiest_Mo_site_before_it_was_emptied": {"height_A": 1.78, "neighbours_A": {"Mo": [2.5, 2.59, 2.65, 2.7, 2.73, 2.73, 2.76, 2.94, 3.05, 3.05, 3.1, 3.24]}, "next_atom_beyond_those_A": 3.7, "Voronoi_volume_A3": 15.7}, "nearest_atom_to_that_site_now_A": 2.17, "Re_to_that_A": 2.69, "over_the_lowest_form_eV": {"r²SCAN": 0.24}}, {"form": "F", "Re": {"height_A": 3.61, "neighbours_A": {"Mo": [2.66, 2.69, 2.72, 2.73, 2.74, 2.76, 2.8, 3.02, 3.09, 3.14, 3.16, 3.19, 3.28]}, "next_atom_beyond_those_A": 4.25, "Voronoi_volume_A3": 17.3, "from_the_nearest_Mo_site_A": 0.05, "Bader_charge_e": -0.75}, "emptiest_Mo_site_before_it_was_emptied": {"height_A": 2.04, "neighbours_A": {"Mo": [2.64, 2.66, 2.7, 2.72, 2.73, 2.73, 2.79, 2.81, 3.05, 3.09, 3.14, 3.18, 3.2]}, "next_atom_beyond_those_A": 3.9, "Voronoi_volume_A3": 15.7}, "nearest_atom_to_that_site_now_A": 2.38, "Re_to_that_A": 2.66, "over_the_lowest_form_eV": {"r²SCAN": 1.22}}, {"form": "G", "Re": {"height_A": 2.07, "neighbours_A": {"Mo": [2.64, 2.64, 2.66, 2.68, 2.76, 2.82, 2.87, 3.03, 3.05, 3.1, 3.12, 3.29]}, "next_atom_beyond_those_A": 3.94, "Voronoi_volume_A3": 17.6, "from_the_nearest_Mo_site_A": 0.15, "Bader_charge_e": -0.63}, "emptiest_Mo_site_before_it_was_emptied": {"height_A": 3.64, "neighbours_A": {"Mo": [2.66, 2.66, 2.73, 2.73, 2.75, 2.75, 2.76, 2.89, 3.09, 3.1, 3.16, 3.16, 3.18, 3.25]}, "next_atom_beyond_those_A": 4.26, "Voronoi_volume_A3": 15.8}, "nearest_atom_to_that_site_now_A": 2.53, "Re_to_that_A": 2.53, "over_the_lowest_form_eV": {"r²SCAN": 1.65}}], "lowest_form_over_the_lowest_state_of_Re_here_eV": {"r²SCAN": 1.54, "PBEsol": 1.51, "RPBE": 1.42}, "main_hops": [{"hop": 1, "between_forms": ["one that isn't listed", "one that isn't listed"], "atoms_that_move_A": [["Mo", 2.41]], "Mo_at_the_top": {"height_A": 0.52, "neighbours_A": {"Re": [2.41], "Mo": [2.49, 2.57, 2.66, 2.8, 3.02]}, "next_atom_beyond_those_A": 3.15, "Voronoi_volume_A3": 18.7, "Bader_charge_e": 0.05}, "top_over_the_lowest_form_eV": {"r²SCAN": 1.62}}, {"hop": 2, "between_forms": ["one that isn't listed", "one that isn't listed"], "atoms_that_move_A": [["Mo", 2.7]], "Mo_at_the_top": {"height_A": 0.06, "neighbours_A": {"Mo": [2.45, 2.59, 2.7, 2.77, 2.93, 3.09], "Re": [2.54]}, "next_atom_beyond_those_A": 3.21, "Voronoi_volume_A3": 18.6, "Bader_charge_e": 0.15}, "top_over_the_lowest_form_eV": {"r²SCAN": 1.68}}, {"hop": 3, "between_forms": ["D", "E"], "atoms_that_move_A": [["Re", 2.7]], "Re_at_the_top": {"height_A": 1.82, "neighbours_A": {"Mo": [2.4, 2.53, 2.56, 2.57, 2.82, 2.98, 3.05]}, "next_atom_beyond_those_A": 3.15, "Voronoi_volume_A3": 18.0, "Bader_charge_e": -0.67}, "top_over_its_two_ends_eV": {"r²SCAN": [1.45, 1.45]}, "top_over_the_lowest_form_eV": {"r²SCAN": 1.68}}, {"hop": 4, "between_forms": ["F", "G"], "atoms_that_move_A": [["Re", 2.53]], "Re_at_the_top": {"height_A": 2.58, "neighbours_A": {"Mo": [2.57, 2.62, 2.74, 2.84, 2.85, 2.9, 2.95]}, "next_atom_beyond_those_A": 3.28, "Voronoi_volume_A3": 19.7, "Bader_charge_e": -0.61}, "top_over_its_two_ends_eV": {"r²SCAN": [1.03, 0.6]}, "top_over_the_lowest_form_eV": {"r²SCAN": 2.25}}], "lowest_route_along_[-111]": {"hops_in_a_repeat": 5, "repeat_A": {"[-111]": 2.73, "[1-45]": 0.0}, "highest_hop": 3, "migration_barrier_eV": {"r²SCAN": 1.68, "PBEsol": 1.62, "RPBE": 1.52}}, "lowest_route_along_[1-45]": {"hops_in_a_repeat": 27, "repeat_A": {"[-111]": 1.82, "[1-45]": 6.81}, "highest_hop": 4, "migration_barrier_eV": {"r²SCAN": 2.25, "PBEsol": 2.1, "RPBE": 2.01}}}, {"defect": "Re as an interstitial, or on a site beside an interstitial Mo atom", "searched": {"PET-MAD": {"starts": 222, "forms": 59, "paths": 510}, "r²SCAN": {"forms": 22, "paths": 6, "further_tops_looked_at": 8}}, "forms": [{"form": "A", "Re": {"height_A": 0.63, "neighbours_A": {"Mo": [2.32, 2.42, 2.5, 2.66, 2.66, 2.66, 2.79]}, "next_atom_beyond_those_A": 2.97, "Voronoi_volume_A3": 14.7, "from_the_nearest_Mo_site_A": 1.66, "Bader_charge_e": -0.85}, "over_the_lowest_form_eV": {"r²SCAN": 0.0}}, {"form": "B", "Re": {"height_A": 0.58, "neighbours_A": {"Mo": [2.52, 2.58, 2.6, 2.69, 2.7, 2.74, 2.76, 3.0, 3.01, 3.06, 3.12, 3.13]}, "next_atom_beyond_those_A": 3.98, "Voronoi_volume_A3": 15.4, "from_the_nearest_Mo_site_A": 0.08, "Bader_charge_e": -0.84}, "Mo_atom_farthest_off_a_site": {"height_A": 0.61, "neighbours_A": {"Mo": [2.29, 2.42, 2.5, 2.67, 2.68, 2.7, 2.83]}, "next_atom_beyond_those_A": 2.97, "Voronoi_volume_A3": 14.8, "from_the_nearest_Mo_site_A": 1.64}, "Re_to_that_A": 4.49, "host_atoms_well_off_their_sites": 1, "over_the_lowest_form_eV": {"r²SCAN": 0.03}}, {"form": "C", "Re": {"height_A": 0.59, "neighbours_A": {"Mo": [2.56, 2.58, 2.63, 2.65, 2.69, 2.74, 2.74, 2.97, 2.99, 3.07, 3.09, 3.12, 3.16]}, "next_atom_beyond_those_A": 4.2, "Voronoi_volume_A3": 15.1, "from_the_nearest_Mo_site_A": 0.12, "Bader_charge_e": -0.79}, "Mo_atom_farthest_off_a_site": {"height_A": 0.61, "neighbours_A": {"Mo": [2.29, 2.41, 2.51, 2.68, 2.71, 2.83], "Re": [2.65]}, "next_atom_beyond_those_A": 2.95, "Voronoi_volume_A3": 14.8, "from_the_nearest_Mo_site_A": 1.64}, "Re_to_that_A": 2.65, "host_atoms_well_off_their_sites": 1, "over_the_lowest_form_eV": {"r²SCAN": 0.07}}, {"form": "D", "Re": {"height_A": 2.15, "neighbours_A": {"Mo": [2.61, 2.62, 2.65, 2.7, 2.71, 2.73, 2.77, 2.93, 3.01, 3.07, 3.13, 3.2, 3.2]}, "next_atom_beyond_those_A": 3.98, "Voronoi_volume_A3": 15.6, "from_the_nearest_Mo_site_A": 0.13, "Bader_charge_e": -0.78}, "Mo_atom_farthest_off_a_site": {"height_A": 0.61, "neighbours_A": {"Mo": [2.29, 2.42, 2.51, 2.66, 2.68, 2.71, 2.83]}, "next_atom_beyond_those_A": 2.96, "Voronoi_volume_A3": 14.8, "from_the_nearest_Mo_site_A": 1.64}, "Re_to_that_A": 4.11, "host_atoms_well_off_their_sites": 1, "over_the_lowest_form_eV": {"r²SCAN": 0.22}}, {"form": "E", "Re": {"height_A": 0.9, "neighbours_A": {"Mo": [2.54, 2.57, 2.58, 2.65, 2.66, 2.77, 2.86, 2.96, 2.97, 3.12, 3.19]}, "next_atom_beyond_those_A": 3.52, "Voronoi_volume_A3": 15.9, "from_the_nearest_Mo_site_A": 0.79, "Bader_charge_e": -0.71}, "Mo_atom_farthest_off_a_site": {"height_A": 0.33, "neighbours_A": {"Mo": [2.35, 2.47, 2.49, 2.69, 2.86, 2.99, 2.99, 3.06], "Re": [2.57]}, "next_atom_beyond_those_A": 3.38, "Voronoi_volume_A3": 15.5, "from_the_nearest_Mo_site_A": 1.81}, "Re_to_that_A": 2.57, "host_atoms_well_off_their_sites": 3, "over_the_lowest_form_eV": {"r²SCAN": 1.73}}], "lowest_form_over_the_lowest_state_of_Re_here_eV": {"r²SCAN": 1.7, "PBEsol": 1.69, "RPBE": 1.57}, "main_hops": [{"hop": 1, "between_forms": ["A", "A"], "atoms_that_move_A": [["Re", 2.73]], "Re_at_the_top": {"height_A": 0.53, "neighbours_A": {"Mo": [2.38, 2.44, 2.46, 2.53, 2.6, 2.62]}, "next_atom_beyond_those_A": 3.08, "Voronoi_volume_A3": 15.1, "Bader_charge_e": -0.8}, "top_over_its_two_ends_eV": {"r²SCAN": [0.59, 0.59]}, "top_over_the_lowest_form_eV": {"r²SCAN": 0.59}}, {"hop": 2, "between_forms": ["one that isn't listed", "C"], "atoms_that_move_A": [["Re", 2.76], ["Mo", 2.63], ["Mo", 2.58]], "Re_at_the_top": {"height_A": 0.16, "neighbours_A": {"Mo": [2.44, 2.58, 2.59, 2.69, 2.69, 2.93, 2.96, 3.09, 3.12]}, "next_atom_beyond_those_A": 3.24, "Voronoi_volume_A3": 16.9, "Bader_charge_e": -0.6}, "top_over_the_lowest_form_eV": {"r²SCAN": 2.89}}, {"hop": 3, "between_forms": ["D", "E"], "atoms_that_move_A": [["Re", 1.87], ["Mo", 1.84], ["Mo", 1.25]], "Re_at_the_top": {"height_A": 1.55, "neighbours_A": {"Mo": [2.44, 2.53, 2.58, 2.67, 2.67, 2.7, 2.73, 3.02, 3.03]}, "next_atom_beyond_those_A": 3.37, "Voronoi_volume_A3": 15.6, "Bader_charge_e": -0.71}, "top_over_its_two_ends_eV": {"r²SCAN": [2.69, 1.19]}, "top_over_the_lowest_form_eV": {"r²SCAN": 2.92}}], "lowest_route_along_[-111]": {"hops_in_a_repeat": 1, "repeat_A": {"[-111]": 2.73, "[1-45]": 0.0}, "highest_hop": 1, "migration_barrier_eV": {"r²SCAN": 0.59, "PBEsol": 0.59, "RPBE": 0.55}}, "lowest_route_along_[1-45]": {"hops_in_a_repeat": 14, "repeat_A": {"[-111]": 1.82, "[1-45]": 6.81}, "highest_hop": 3, "migration_barrier_eV": {"r²SCAN": 2.92, "PBEsol": 2.8, "RPBE": 2.64}}}], "result": {"in the perfect crystal": {"carried_in_r²SCAN_by": "Re in place of Mo, with one Mo vacancy", "activation_energy_eV": {"r²SCAN": 4.57, "PBEsol": 4.31, "RPBE": 4.05}}, "along [-111]": {"carried_in_r²SCAN_by": "Re as an interstitial, or on a site beside an interstitial Mo atom", "activation_energy_eV": {"r²SCAN": 2.29, "PBEsol": 2.28, "RPBE": 2.11}}, "along [1-45]": {"carried_in_r²SCAN_by": "Re in place of Mo, with one Mo vacancy", "activation_energy_eV": {"r²SCAN": 3.78, "PBEsol": 3.61, "RPBE": 3.43}}, "segregation_energy_eV_negative_if_bound": {"r²SCAN": -0.35, "PBEsol": -0.34, "RPBE": -0.34}, "easiest_top_over_the_lowest_state_in_the_perfect_crystal_eV": {"r²SCAN": 1.94, "PBEsol": 1.94, "RPBE": 1.77}, "easiest_direction_less_the_perfect_crystal_eV": {"r²SCAN": -2.28, "PBEsol": -2.03, "RPBE": -1.93}, "agreement": "The methods agree on the sign. In r²SCAN, PBEsol and RPBE the activation energy is lower along the boundary. They span 0.35 eV, or 15% of the largest.", "with_the_segregation_energy_counted": {"about": "That difference plus the segregation energy is the change in the activation energy of the flux of Re, while it's dilute and in equilibrium with the perfect crystal. A strongly bound one soon fills its sites, and then gains less.", "easiest_direction_less_the_perfect_crystal_eV": {"r²SCAN": -2.64, "PBEsol": -2.37, "RPBE": -2.27}, "agreement": "The methods agree on the sign. In r²SCAN, PBEsol and RPBE that flux has a lower activation energy along the boundary. They span 0.37 eV, or 14% of the largest."}, "log10_rates": {"about": "The common logarithm of (kT/h) exp(−E/kT), per second, with that activation energy as E. The prefactor is assumed, and entropies and correlation are left out, so it may be off by a few powers of ten.", "at_100_C": {"easiest direction": {"r²SCAN": -18.0, "PBEsol": -17.9, "RPBE": -15.6, "spread": 2.4}, "perfect crystal": {"r²SCAN": -48.8, "PBEsol": -45.3, "RPBE": -41.8, "spread": 7.0}}, "at_400_C": {"easiest direction": {"r²SCAN": -4.0, "PBEsol": -3.9, "RPBE": -2.7, "spread": 1.3}, "perfect crystal": {"r²SCAN": -21.1, "PBEsol": -19.1, "RPBE": -17.2, "spread": 3.9}}}}, "structures": {"of": "Re as an interstitial, or on a site beside an interstitial Mo atom, at the boundary, relaxed in r²SCAN", "cell_A": [[7.2764, 6.8065, 0.0], [-6.3669, 6.8065, 0.0], [0.0, 0.0, 25.7458]], "boundary_at_z_A": 12.87, "symbols": "Mo Mo Mo Mo Mo Mo Mo Mo Mo Mo Mo Mo Mo Mo Mo Mo Mo Mo Mo Mo Mo Mo Mo Mo Mo Mo Mo Mo Mo Mo Mo Mo Mo Mo Mo Mo Mo Mo Mo Mo Mo Mo Mo Mo Mo Mo Mo Mo Mo Mo Mo Mo Mo Mo Mo Mo Mo Mo Mo Mo Mo Mo Mo Mo Mo Mo Mo Mo Mo Mo Mo Mo Mo Mo Mo Mo Mo Mo Mo Mo Mo Mo Mo Mo Mo Mo Mo Mo Mo Mo Mo Mo Mo Mo Mo Mo Mo Mo Mo Mo Mo Mo Mo Mo Mo Mo Mo Mo Mo Mo Mo Mo Mo Mo Mo Mo Mo Mo Mo Mo Mo Mo Mo Mo Mo Mo Mo Mo Mo Mo Mo Mo Mo Mo Mo Mo Mo Mo Mo Mo Mo Mo Mo Mo Mo Mo Mo Mo Mo Mo Re", "lowest_form_A": [[-1.8, 7.96, 0.54], [-2.78, 10.48, 0.94], [-3.6, 8.12, 23.96], [-3.68, 12.5, 25.0], [1.83, 1.16, 0.54], [0.86, 3.67, 0.94], [0.04, 1.31, 23.96], [-0.04, 5.7, 25.0], [0.92, 7.96, 0.54], [-0.05, 10.48, 0.94], [-0.87, 8.12, 23.96], [-0.95, 12.5, 25.0], [3.65, 7.96, 0.54], [2.68, 10.48, 0.94], [1.86, 8.12, 23.96], [1.78, 12.5, 25.0], [6.38, 7.96, 0.54], [5.41, 10.48, 0.94], [4.58, 8.12, 23.96], [4.51, 12.5, 25.0], [-3.64, 12.81, 2.02], [-3.65, 8.5, 2.87], [-1.82, 10.89, 3.61], [-2.74, 13.33, 4.5], [-2.73, 8.97, 5.32], [-3.63, 11.39, 6.14], [-3.64, 7.03, 7.01], [-1.8, 9.46, 7.85], [-2.7, 11.88, 8.64], [-2.71, 7.52, 9.53], [-3.5, 9.91, 10.35], [-1.83, 12.37, 11.05], [-1.77, 7.93, 12.11], [-3.68, 12.41, 13.43], [-2.72, 9.91, 13.86], [-1.84, 7.61, 14.96], [-1.84, 11.91, 15.78], [-3.62, 9.51, 16.64], [-2.73, 7.08, 17.47], [-2.73, 11.45, 18.29], [-1.82, 9.03, 19.12], [-1.83, 13.4, 19.96], [-3.64, 10.97, 20.83], [-2.73, 8.56, 21.6], [-2.74, 12.9, 22.46], [-1.83, 10.53, 23.43], [-0.01, 6.01, 2.03], [-0.01, 1.7, 2.88], [1.82, 4.08, 3.61], [0.89, 6.53, 4.5], [0.9, 2.16, 5.32], [-0.0, 4.58, 6.14], [-0.0, 0.21, 7.0], [1.84, 2.64, 7.82], [0.92, 5.09, 8.59], [0.94, 0.7, 9.51], [-0.04, 3.09, 10.17], [1.84, 5.66, 10.96], [1.89, 1.13, 12.08], [-0.04, 5.75, 13.46], [0.8, 3.08, 14.48], [1.8, 0.73, 15.01], [1.82, 5.15, 15.86], [-0.07, 2.68, 16.72], [0.9, 0.26, 17.47], [0.9, 4.65, 18.32], [1.81, 2.22, 19.13], [1.81, 6.59, 19.96], [-0.0, 4.17, 20.83], [0.9, 1.76, 21.6], [0.9, 6.1, 22.46], [1.81, 3.72, 23.43], [-0.92, 12.81, 2.02], [-0.92, 8.51, 2.88], [0.91, 10.89, 3.61], [-0.01, 13.33, 4.51], [-0.01, 8.97, 5.34], [-0.91, 11.39, 6.15], [-0.92, 7.04, 7.0], [0.9, 9.47, 7.88], [0.02, 11.87, 8.67], [-0.01, 7.56, 9.53], [-0.86, 9.92, 10.51], [0.89, 12.36, 11.08], [0.98, 7.94, 12.14], [-0.96, 12.45, 13.4], [-0.0, 9.94, 13.84], [0.9, 7.63, 14.96], [0.89, 11.9, 15.78], [-0.94, 9.53, 16.55], [-0.01, 7.1, 17.46], [-0.01, 11.45, 18.27], [0.9, 9.04, 19.09], [0.9, 13.39, 19.96], [-0.91, 10.97, 20.82], [-0.0, 8.56, 21.6], [-0.01, 12.9, 22.46], [0.9, 10.53, 23.43], [1.81, 12.81, 2.03], [1.81, 8.51, 2.88], [3.64, 10.89, 3.61], [2.71, 13.33, 4.51], [2.71, 8.97, 5.34], [1.82, 11.39, 6.16], [1.82, 7.04, 7.0], [3.62, 9.46, 7.88], [2.74, 11.87, 8.68], [2.74, 7.58, 9.52], [1.84, 9.93, 10.53], [3.64, 12.32, 11.08], [3.74, 7.96, 12.12], [1.79, 12.47, 13.41], [2.75, 9.95, 13.84], [3.61, 7.61, 14.91], [3.63, 11.91, 15.79], [1.79, 9.53, 16.53], [2.73, 7.09, 17.45], [2.72, 11.45, 18.28], [3.62, 9.03, 19.1], [3.63, 13.4, 19.96], [1.82, 10.97, 20.82], [2.72, 8.56, 21.59], [2.72, 12.9, 22.46], [3.63, 10.53, 23.43], [4.54, 12.81, 2.02], [4.53, 8.5, 2.88], [6.37, 10.89, 3.6], [5.44, 13.33, 4.51], [5.44, 8.97, 5.34], [4.54, 11.4, 6.15], [4.54, 7.02, 7.0], [6.34, 9.45, 7.8], [5.46, 11.88, 8.64], [5.46, 7.52, 9.51], [4.54, 9.92, 10.47], [6.37, 12.32, 11.06], [6.46, 7.99, 12.12], [4.53, 12.49, 13.43], [5.46, 9.96, 13.88], [6.31, 7.57, 14.96], [6.33, 11.94, 15.86], [4.5, 9.52, 16.55], [5.43, 7.06, 17.45], [5.44, 11.46, 18.31], [6.34, 9.03, 19.13], [6.36, 13.4, 19.96], [4.54, 10.97, 20.83], [5.45, 8.56, 21.6], [5.45, 12.9, 22.46], [6.36, 10.53, 23.43], [1.08, 3.66, 12.24]], "top_of_the_easiest_route_A": [[-1.8, 7.96, 0.54], [-2.78, 10.48, 0.94], [-3.6, 8.12, 23.96], [-3.68, 12.5, 25.0], [1.83, 1.16, 0.54], [0.86, 3.67, 0.94], [0.04, 1.31, 23.96], [-0.04, 5.7, 25.0], [0.92, 7.96, 0.54], [-0.05, 10.48, 0.94], [-0.87, 8.12, 23.96], [-0.95, 12.5, 25.0], [3.65, 7.96, 0.54], [2.68, 10.48, 0.94], [1.86, 8.12, 23.96], [1.78, 12.5, 25.0], [6.38, 7.96, 0.54], [5.41, 10.48, 0.94], [4.58, 8.12, 23.96], [4.51, 12.5, 25.0], [-3.66, 12.82, 2.03], [-3.67, 8.51, 2.87], [-1.84, 10.89, 3.6], [-2.77, 13.34, 4.51], [-2.77, 8.96, 5.32], [-3.67, 11.4, 6.13], [-3.68, 7.01, 7.0], [-1.82, 9.45, 7.8], [-2.75, 11.92, 8.59], [-2.76, 7.48, 9.48], [-3.65, 9.88, 10.02], [-1.91, 12.33, 11.05], [-1.92, 7.98, 12.12], [-3.63, 12.58, 13.5], [-2.48, 9.96, 14.27], [-1.74, 7.54, 14.97], [-1.78, 11.95, 15.86], [-3.62, 9.5, 16.63], [-2.7, 7.08, 17.45], [-2.7, 11.46, 18.31], [-1.8, 9.04, 19.12], [-1.8, 13.4, 19.96], [-3.62, 10.97, 20.83], [-2.72, 8.56, 21.6], [-2.72, 12.9, 22.46], [-1.82, 10.53, 23.43], [-0.02, 6.01, 2.03], [-0.03, 1.7, 2.88], [1.8, 4.09, 3.6], [0.87, 6.53, 4.5], [0.86, 2.16, 5.32], [-0.05, 4.59, 6.14], [-0.05, 0.21, 7.02], [1.74, 2.63, 7.76], [0.86, 5.08, 8.61], [0.86, 0.71, 9.52], [-0.02, 3.13, 10.54], [1.74, 5.66, 10.96], [1.76, 1.04, 12.06], [0.04, 5.59, 13.37], [0.82, 3.11, 14.13], [1.85, 0.78, 14.94], [1.83, 5.12, 15.86], [-0.01, 2.71, 16.61], [0.94, 0.28, 17.44], [0.93, 4.65, 18.3], [1.83, 2.23, 19.11], [1.84, 6.6, 19.96], [0.01, 4.17, 20.83], [0.92, 1.76, 21.59], [0.91, 6.1, 22.46], [1.82, 3.72, 23.43], [-0.93, 12.81, 2.03], [-0.94, 8.51, 2.87], [0.89, 10.9, 3.61], [-0.04, 13.33, 4.51], [-0.03, 8.97, 5.32], [-0.94, 11.39, 6.14], [-0.95, 7.03, 7.0], [0.86, 9.46, 7.88], [-0.04, 11.87, 8.67], [-0.07, 7.56, 9.52], [-0.96, 9.91, 10.47], [0.81, 12.31, 11.08], [0.88, 7.95, 12.14], [-0.96, 12.45, 13.42], [0.11, 9.93, 13.89], [0.93, 7.6, 14.96], [0.93, 11.91, 15.8], [-0.85, 9.51, 16.64], [0.03, 7.09, 17.47], [0.03, 11.46, 18.3], [0.94, 9.04, 19.12], [0.93, 13.4, 19.96], [-0.89, 10.97, 20.83], [0.01, 8.57, 21.6], [0.0, 12.9, 22.46], [0.91, 10.53, 23.43], [1.8, 12.81, 2.03], [1.8, 8.51, 2.88], [3.62, 10.89, 3.62], [2.68, 13.32, 4.51], [2.69, 8.98, 5.35], [1.78, 11.39, 6.16], [1.77, 7.04, 7.0], [3.59, 9.46, 7.9], [2.68, 11.86, 8.68], [2.69, 7.57, 9.52], [1.77, 9.91, 10.52], [3.56, 12.3, 11.07], [3.64, 7.95, 12.12], [1.78, 12.45, 13.41], [2.77, 9.94, 13.84], [3.67, 7.63, 14.96], [3.66, 11.92, 15.78], [1.84, 9.53, 16.56], [2.75, 7.1, 17.46], [2.76, 11.46, 18.27], [3.65, 9.04, 19.1], [3.65, 13.4, 19.96], [1.84, 10.98, 20.82], [2.74, 8.57, 21.6], [2.73, 12.9, 22.46], [3.63, 10.53, 23.43], [4.53, 12.81, 2.03], [4.52, 8.51, 2.88], [6.34, 10.89, 3.61], [5.41, 13.33, 4.5], [5.41, 8.97, 5.35], [4.51, 11.38, 6.17], [4.51, 7.04, 7.01], [6.31, 9.46, 7.89], [5.42, 11.85, 8.67], [5.42, 7.54, 9.55], [4.53, 9.92, 10.53], [6.3, 12.38, 11.05], [6.34, 7.9, 12.14], [4.55, 12.46, 13.39], [5.44, 9.94, 13.87], [6.38, 7.57, 14.95], [6.38, 11.93, 15.8], [4.55, 9.53, 16.55], [5.48, 7.09, 17.46], [5.48, 11.46, 18.29], [6.38, 9.04, 19.1], [6.38, 13.4, 19.96], [4.56, 10.97, 20.82], [5.47, 8.57, 21.59], [5.46, 12.9, 22.46], [6.36, 10.53, 23.43], [2.45, 3.54, 12.34]]}, "run_times": ["search for forms and paths on the learned potential PET-MAD, 26 runs (127 to 151 atoms): 2 to 3,025 s each on 8 vCPUs (AMD EPYC, AMD EPYC 9755, Intel Xeon).", "search for forms and paths on the learned potential PET-MAD, 4 runs (149 to 151 atoms): 34 to 4,052 s each on 16 vCPUs (AMD EPYC, AMD EPYC 9755).", "force constants on the learned potential PET-MAD, from which DFT's optimiser starts, 28 runs (149 to 151 atoms): 34 to 303 s each on 8 vCPUs (AMD EPYC, AMD EPYC 9755, Intel Xeon).", "r²SCAN relaxations of forms, paths and saddles in the DFT code, 33 runs (149 to 151 atoms): 13 to 302 s each on one H100.", "r²SCAN single point, with a search for lower electronic states, in the DFT code, 24 runs (127 to 151 atoms): 36 to 55 s each on one H100.", "PBEsol stresses of the perfect crystal, for its lattice, in the DFT code (1 atoms): 5 s on 16 vCPUs (AMD EPYC).", "PBEsol single point, with a search for lower electronic states, in the DFT code, 15 runs (127 to 151 atoms): 21 to 30 s each on one H100.", "RPBE stresses of the perfect crystal, for its lattice, in the DFT code (1 atoms): 4 s on 16 vCPUs (AMD EPYC).", "RPBE single point, with a search for lower electronic states, in the DFT code, 15 runs (127 to 151 atoms): 18 to 31 s each on one H100.", "r²SCAN single point, with a search for lower electronic states, in the DFT code, 2 runs (128 to 150 atoms): 265 to 811 s each on 16 vCPUs (AMD EPYC).", "r²SCAN relaxations of forms, paths and saddles in the DFT code, 4 runs (127 to 128 atoms): 385 to 921 s each on 8 vCPUs (AMD EPYC 9755).", "PBEsol single point, with a search for lower electronic states, in the DFT code (128 atoms): 200 s on 16 vCPUs (AMD EPYC).", "RPBE single point, with a search for lower electronic states, in the DFT code (128 atoms): 136 s on 16 vCPUs (AMD EPYC)."]}